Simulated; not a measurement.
{"formula": "PbMnInCl5", "space_group": "C2/c", "property": "refractive index and optical absorption", "method": {"name": "r²SCAN+U+rVV10 by independent particles, moved to HSE06's gap, without excitons, local fields, phonons or spin–orbit coupling", "program": "dft", "known_error": "We have no test on magnets, and in our tests on 54 other crystals with direct gaps over 1.2 eV, it missed the refractive index measured below the gap by 3% on average."}, "notes": ["In a magnet one shift for all transitions is crude, and those within an ion's own shell, which colour many such crystals, are missing. If p, d or f levels of Pb form a band edge, spin–orbit coupling mixes them, which can brighten a weak or forbidden transition, though not one that parity forbids, and can shrink the spread between polarisations.", "Spin–orbit coupling, which is left out, narrows the band gap by an estimated 0.41 eV, and may move the onsets by as much.", "The onsets share the error of HSE06's gap. In our tests on 44 magnetic insulators of 3d metals, HSE06 missed the measured gap, mostly an edge of absorption, by 0.7 eV on average, and was usually too wide.", "Coordinates of k are in the reciprocal axes of the conventional cell.", "The remaining notes are on the crystal's structure and ground state.", "In our tests on five chlorides and bromides, the gap in r²SCAN with a U was up to 1.5 eV too narrow.", "With spin–orbit coupling a gap in r²SCAN+U+rVV10 is usually too narrow, so it needn't be nearer the real one than the gap without.", "r²SCAN+U+rVV10 can choose the wrong magnetic order, or give one to a crystal that really has none."], "values": {"refractive_index_at_long_wavelengths": 1.92, "electronic_permittivity": 3.68, "refractive_index_at_589_nm": 1.98, "refractive_index_at_589_nm_by_polarisation": {"nearly perpendicular to the ab plane": 1.95, "at 8° from a": 1.98, "along b": 2.02}, "birefringence_at_long_wavelengths": 0.06, "birefringence_at_589_nm": 0.068, "abbe_number": 20, "onset_of_direct_absorption_at_1_per_μm_eV": 4.2, "onset_above_band_gap_eV": 0.12, "onset_of_direct_absorption_at_10_per_μm_eV": 4.41, "direct_absorption_at_589_nm_per_μm": 0, "efficiency_of_an_ideal_solar_cell_0.5_μm_thick_by_direct_absorption_percent": 0.0}, "structure": {"cell": {"a": 8.903, "b": 12.341, "c": 9.708, "beta": 112.6}, "sites": [["Pb", "4a", 0, 0, 0], ["Mn", "4e", 0, 0.3194, 0.25], ["In", "4e", 0, 0.6516, 0.25], ["Cl", "4e", 0, 0.8867, 0.25], ["Cl", "8f", 0.1337, 0.2085, 0.1324], ["Cl", "8f", 0.1743, 0.4242, 0.4549]], "relaxed_in": "r²SCAN+U+rVV10 (U = 1.7 eV on Mn)", "starting_structure": "a calculated one from the Alexandria database"}, "ground_state": {"method": "r²SCAN+U+rVV10", "program": "dft", "energy_above_hull_meV_per_atom": 95, "magnetic_order": "antiferromagnetic"}, "notes_on_the_results": {"notes": ["Every transition is moved up by 0.59 eV, which makes the least direct gap 4.16 eV, as in HSE06. The band gap in HSE06 is 4.08 eV, and without phonons nothing is absorbed between the two.", "The transition across r²SCAN+U+rVV10's least direct gap, at the zone-boundary point k = (0.5, 0.5, −0.5), is weak: its Kane energy 2|p|²/m is 0.19 eV, as a mean over polarisations. The first transition at that point whose mean Kane energy is 1 eV or more lies 1.39 eV higher.", "Some polarisation reaches 1 per μm at 4.18 eV, and at 4.29 eV all of them do, a spread of 0.11 eV. The first polarisation lies along b and the last nearly perpendicular to the ab plane, 90° apart.", "Up to 11 eV, the mean ε₂, smoothed by 0.1 eV, has a peak of 6.3 at 6.4 eV."]}, "run_times": {"this_property": ["HSE06 single point with band energies (16 atoms, 18 k-points, bands at 5 k-points, spin-polarised): 1.9 min on 16 vCPUs (Intel Xeon).", "r²SCAN+U+rVV10 single point with independent-particle optics (16 atoms, 84 k-points, 173 bands, k·p interpolation between the k-points, spin-polarised): 3.6 min on 16 vCPUs (Intel Xeon).", "r²SCAN+U+rVV10 single point with independent-particle optics (16 atoms, 84 k-points, 1 k-point for the optics, 52 empty bands, spin-polarised): 2.7 min on 16 vCPUs (Intel Xeon).", "Together these used 2.2 vCPU-hours."]}}